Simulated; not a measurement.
{"formula": "Ba5Cd2Sb4O2", "space_group": "C2/m", "property": "infrared spectrum", "method": {"name": "r²SCAN+rVV10, from the harmonic vibrations at Γ and the Born charges, with the response to a field in r²SCAN", "program": "dft", "known_error": "In our tests of r²SCAN on 200 measured infrared and Raman lines of 41 crystals, half of the frequencies were within 1.6% and nine in ten within 7%, soft ones worst, but no intensity was compared with a measurement."}, "notes": ["By symmetry, the optical modes are 12Ag + 6Bg, seen in Raman spectra alone; and 6Au + 12Bu, seen in infrared spectra alone.", "Only a few kinds of bond are examined in naming a mode's motion, so it may also stretch others.", "The lines are at their harmonic, transverse frequencies, and a negative one is imaginary. Stability away from Γ wasn't calculated. Intensities are areas, averaged over directions and for a mole of the formula as it's written. A relative one has the largest as 100, and is null where symmetry forbids the line. Brackets give the direction of the field that is absorbed. Only the main shares of the kinetic energy are given.", "The values leave out spin–orbit coupling."], "caution": "Some of these results are doubtful; see the notes after them.", "structure": {"cell": {"a": 17.197, "b": 4.945, "c": 12.218, "beta": 132.47}, "sites": [["Ba", "2a", 0, 0, 0], ["Ba", "4i", 0.0268, 0, 0.7043], ["Ba", "4i", 0.3021, 0, 0.6507], ["Cd", "4i", 0.2612, 0, 0.1239], ["Sb", "4i", 0.3649, 0, 0.0097], ["Sb", "4i", 0.3926, 0, 0.4348], ["O", "4i", 0.126, 0, 0.3062]], "relaxed_in": "r²SCAN+rVV10", "starting_structure": "a measured one from the Crystallography Open Database"}, "values": {"infrared_active_lines": 18, "strongest_line_cm-1": null}, "ground_state": {"method": "r²SCAN+rVV10", "program": "dft", "energy_above_hull_meV_per_atom": 0, "magnetic_order": "none"}, "notes_on_the_results": {"notes": ["In r²SCAN+rVV10 the least direct gap is only 0.21 eV, under our limit of 0.3 eV, below which the response to a field may not be converged. So the spectrum's numbers are only as calculated, and none but the number of lines counts as a value.", "The Born charges, as means over directions and each element's atoms, are 2.81 for Ba, 1.99 for Cd, −2.79 for Sb and −3.43 for O. A line's dipole needn't follow from the mean Born charges, since their principal values run from 2.34 to 3.51 for Ba, from 1.22 to 2.48 for Cd and from −4.56 to −1.34 for Sb.", "The lowest frequency is too near zero to tell whether the crystal would distort, since for such a vibration a real one under 20 cm⁻¹ can't be told from an imaginary one.", "The highest longitudinal wave lies at 331 cm⁻¹.", "The remaining notes are on the crystal's structure and ground state.", "In r²SCAN+rVV10, a gap as narrow as this crystal's is often half the real one, or less."]}, "run_times": {"this_property": ["r²SCAN+rVV10 finite-difference Γ-point phonons with their ground state, 2 runs (13 atoms): 4.3 min (120 k-points) and 11 min (432 k-points) on 16 vCPUs (AMD EPYC).", "r²SCAN DFPT permittivity and Born charges with their ground state (13 atoms, 120 k-points, 480-point k-mesh for the density and further k-points of its own for the field's response): 2.7 min on 16 vCPUs (AMD EPYC).", "Together these used 4.8 vCPU-hours."]}}